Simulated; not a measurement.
{"formula": "C6H4Br2O", "space_group": "P2_1/c", "property": "band gap", "method": {"name": "HSE06, without phonons or spin–orbit coupling, but for the values that name the coupling", "program": "dft", "known_error": "In our tests on crystals of molecules or rare-gas atoms, HSE06's gap was 2 to 4.6 eV narrower than our G₀W₀'s and 3.8 narrower than one measured band gap, though 0.3 above one edge of absorption."}, "notes": ["HSE06's band edges were sought on its k-mesh, at points where the ground state's bands lie at or near their edges, and where its own levels pointed to a narrower gap. So a place that symmetry doesn't fix is usually taken from those bands, and is only rough.", "Coordinates of k are in the reciprocal axes of the conventional cell."], "values": {"band_gap_eV": 4.62, "gap_type": "indirect", "valence_top_at": "near k = (0, 0.24, 0)", "conduction_bottom_at": "Γ", "least_direct_gap_eV": 4.76, "least_direct_gap_at": "near k = (0, 0.05, 0)", "band_gap_with_spin_orbit_eV": 4.62}, "structure": {"cell": {"a": 11.049, "b": 4.192, "c": 14.47, "beta": 92.24}, "sites": [["C", "4e", 0.1251, 0.0657, 0.101], ["C", "4e", 0.1557, 0.6088, 0.6804], ["C", "4e", 0.2106, 0.0903, 0.0339], ["C", "4e", 0.2688, 0.7523, 0.6934], ["C", "4e", 0.324, 0.5497, 0.5431], ["C", "4e", 0.3507, 0.7186, 0.6239], ["H", "4e", 0.0123, 0.0238, 0.2442], ["H", "4e", 0.0366, 0.1749, 0.0916], ["H", "4e", 0.2906, 0.6135, 0.2558], ["H", "4e", 0.3888, 0.5286, 0.4894], ["O", "4e", 0.0743, 0.6465, 0.7488], ["Br", "4e", 0.1691, 0.184, 0.4232], ["Br", "4e", 0.493, 0.0982, 0.3611]], "relaxed_in": "r²SCAN+rVV10", "starting_structure": "a measured one from the Crystallography Open Database"}, "ground_state": {"method": "r²SCAN+rVV10", "program": "dft", "energy_above_hull_meV_per_atom": 237, "band_gap_eV": 3.84, "magnetic_order": "none"}, "notes_on_the_results": {"notes": ["Spin–orbit coupling doesn't change the gap in r²SCAN on this structure, and so is taken not to change HSE06's."]}, "run_times": {"this_property": ["HSE06 single point with band energies (52 atoms, 15 k-points, bands at 10 k-points): 30 s on 32 vCPUs (Intel Xeon).", "r²SCAN single point, 2 runs (52 atoms): 9 s (16 k-points) and 11 s (60 k-points) on 16 vCPUs (AMD EPYC).", "r²SCAN single point with band energies, 3 runs (52 atoms, 16 k-points): from 9 s (bands at 9 k-points) to 26 s (bands at 14 k-points) on 16 vCPUs, summing to 53 s.", "r²SCAN+SOC single point with band energies (52 atoms, 16 k-points, with a search for the band edges over many further k-points): 38 s on 16 vCPUs (Intel Xeon).", "Together these used 46 vCPU-minutes.", "Of these, the runs added for a study of the band edges with spin–orbit coupling (methods run: r²SCAN, r²SCAN+SOC) used 30 vCPU-minutes.", "A calculation may also rest on runs that weren't added for it."]}}